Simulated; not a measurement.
{"formula": "SrZr4(AsO4)6", "space_group": "R-3", "property": "point defect", "of": {"defect": "As on Zr's site", "site": ["Zr", "6c", 0, 0, 0.3561]}, "method": {"name": "HSE06 supercell at one k-point, with the atoms held where r²SCAN left them after a search in PBEsol, and corrected for its size", "program": "VASP 6.6.1, with our DFT code for the band gap and the permittivities, and pydefect 0.10.1 for the correction"}, "notes": ["VASP then ran HSE06 on six of the defect's structures and on the perfect cell, with the atoms held. Those are the states that were stable in r²SCAN or might become so, and the hybrid hasn't tested any other charge. The valence-band top is the perfect cell's highest level, moved by r²SCAN's step from its k-point to the true top, and the gap of 6.4 eV is HSE06's by our DFT code.", "Only the nearest neighbours are listed, so longer bonds may be left out.", "The remaining notes are on the crystal's structure and ground state.", "The gap in r²SCAN is typically 20 to 30% too narrow, by our tests."], "caution": "Some of these results are doubtful; see the notes after them.", "structure": {"cell": {"a": 8.992, "c": 24.056}, "sites": [["Sr", "3a", 0, 0, 0], ["Zr", "6c", 0, 0, 0.1469], ["Zr", "6c", 0, 0, 0.3561], ["As", "18f", 0.0073, 0.287, 0.7477], ["O", "18f", 0.0131, 0.1811, 0.0862], ["O", "18f", 0.0019, 0.8111, 0.192], ["O", "18f", 0.0727, 0.2191, 0.4016], ["O", "18f", 0.0805, 0.216, 0.696]], "relaxed_in": "r²SCAN", "starting_structure": "a calculated one from the Materials Project"}, "values": {"host_band_gap_eV": 6.4, "stable_charges": null, "transition_levels": [{"charges": "+1/-1", "above_valence_band_eV": 3.14, "below_conduction_band_eV": 3.27}, {"charges": "-1/-3", "above_valence_band_eV": null, "below_conduction_band_eV": null}]}, "ground_state": {"method": "r²SCAN", "program": "our DFT code", "energy_above_hull_meV_per_atom": 0, "magnetic_order": "none"}, "notes_on_the_results": {"notes": ["Charges from +1 to −3 were calculated, in a supercell of 105 atoms whose images lie 9.6 Å apart. There, at one mean-value k-point, away from Γ, VASP relaxed 21 defect structures with PBEsol, and then, with r²SCAN, the best at each charge that the defect held. A relaxation stops, often at its first step in the second functional, once it is predicted to gain under 4 meV more in the first or 8 meV in the second, and that gain is counted. One that runs out of steps may have up to 50 meV left. The size correction (after Kumagai and Oba) uses a static permittivity of 9.4 to 12.5 by axis. Of two sites it is on the one that is lowest at a charge of +1, by 0.51 eV in PBEsol. Its other charges were started only there, and on another site its levels may differ.", "The study in r²SCAN has these doubts. At a charge of −3, but for the move of the conduction-band bottom to HSE06's, electrons are bound hardly more deeply than in the perfect crystal, if at all, and may lie on the host. So that charge isn't counted. Whether a charge more negative than −1 is stable isn't known, since that turns on an energy that this method can't give. The hybrid ran only on its structures, so a level beside a charge of −3 isn't settled here either.", "As the Fermi level rises through the gap, the defect's charge seems to go from +1 to −1, then −3. (+1/−1) lies 3.14 eV above the valence-band top and 3.27 eV below the conduction-band bottom. It takes more than one electron at once (negative U), and there the charge 0 lies 0.48 eV higher. (−1/−3) isn't settled, and came out 4.57 eV above the valence-band top and 1.83 eV below the conduction-band bottom. It takes more than one electron at once (negative U), and there the charge −2 lies 0.94 eV higher.", "Counting from the valence-band top, the study from r²SCAN's energies, in the same gap, has (+1/−1) at 3.12 eV; (−1/−3) at 4.43 eV. Not all of that study's levels are settled.", "At a charge of +1, it has 6 O at 1.85 to 1.89 Å, where Zr had 6 O at 2.05 to 2.11 Å. At a charge of −1, it has 3 O at 1.90 to 1.94 Å, where Zr had 6 O at 2.05 to 2.11 Å (of which 3 O are now 2.45 to 2.53 Å away). At a charge of −3, it has 3 O at 1.77 to 1.93 Å, where Zr had 6 O at 2.05 to 2.11 Å (of which 3 O are now 2.59 to 2.68 Å away), and lies 0.4 Å off the site, and one O atom has moved 1.4 Å off its site.", "HSE06 often makes so wide a gap too narrow, by a few tenths of an eV or, in the widest, by over 2 eV, so levels may lie further from one edge or both than is given, and one just inside the true gap may be missed."], "on_the_method": {"known_error": "This sort of defect wasn't checked systematically, but donors' levels deeper than 0.1 eV were 0.3 eV from measured ones on average, and anion vacancies' 0.5 eV."}}, "run_times": {"this_property": ["Our DFT code, r²SCAN single point (35 atoms, 16 k-points): 10 s on 4 vCPUs (AMD EPYC).", "Our DFT code, HSE06 single point with band energies (35 atoms, 16 k-points, bands at 2 k-points): 2.6 min on 16 vCPUs (AMD EPYC).", "Our DFT code, r²SCAN single point with band energies (35 atoms, 50 k-points, bands at 4 k-points): 12 s on 16 vCPUs (AMD EPYC).", "Our DFT code, r²SCAN DFPT Γ-point phonons, permittivity and Born charges with their ground state (35 atoms, 16 k-points, further k-points of its own for the field's response): 83 s on 16 vCPUs (AMD EPYC).", "pydefect, finite-size charge corrections, 34 runs: 2 to 5 s each on 4 vCPUs, summing to 1.7 min.", "Its runs, timed or not, include those on the perfect crystal, and the semilocal search for the defect's structures."]}}